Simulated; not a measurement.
{"formula": "CaCu2AlSi", "space_group": "Imm2", "property": "optical response and colour of a metal", "method": {"name": "r²SCAN", "program": "dft", "known_error": "In our tests on 21 metals, its reflectance near 633 nm missed the measured one by 4 percentage points in the median, but by 19 to 28 in copper, TiN and AuAl₂, and in an earlier test by 38 in VN."}, "notes": ["The spectrum is that of independent particles, without local fields or spin–orbit coupling. The free electrons' damping isn't calculated, but taken as 0.1 eV. The transitions between bands are smeared by 0.1 eV, and their lifetimes, which would smooth peaks and dips, are left out.", "A reflectance is a flat surface's at normal incidence, and the colour is that of its mirror reflection in daylight. They and ε are means over polarisations. The film is free-standing and has that mean ε, and the sunlight is AM1.5G. The sphere is far smaller than the wavelength, and a value for a range is a mean over photon energy. The dip is the lowest clear local minimum from 390 to 750 nm, and its place is only rough.", "r²SCAN puts the filled d bands of Cu too high, so any transitions from them begin too low, in a true metal by some tenths of an eV.", "The lowest plasmon is taken as the first energy at which ε₁ rises through zero with an ε₂ under 2, or under 5 if that zero is sharp. The strongest peak of energy loss can lie far higher. Over 8 eV ε₁ often grazes zero, so the plasmon can be many eV wide, and another zero could have counted. Its energy hasn't been tested against measurement."], "structure": {"cell": {"a": 4, "b": 4.016, "c": 10.533}, "sites": [["Ca", "2a", 0, 0, 0], ["Cu", "2a", 0, 0, 0.3891], ["Cu", "2b", 0, 0.5, 0.7383], ["Al", "2b", 0, 0.5, 0.2532], ["Si", "2a", 0, 0, 0.6112]], "relaxed_in": "r²SCAN", "starting_structure": "a calculated one from the Alexandria database"}, "values": {"unscreened_plasma_energy_of_free_electrons_eV": 5.57, "least_unscreened_plasma_energy_over_polarisations_eV": 4.75, "polarisation_of_plasmon_and_onset": "along c", "lowest_plasmon_eV": 14.47, "interband_onset_eV": null, "reflectance_percent": {"450 nm": 49, "550 nm": 51, "633 nm": 49, "650 nm": 49}, "permittivity_at_633_nm": {"ε1": 0.41, "ε2": 14}, "dip_in_reflectance": {"wavelength_nm": 490, "reflectance_percent": 44}, "interband_ε2": {"0.5 eV": 24, "0.75 eV": 17, "1 eV": 11, "1.25 eV": 12, "1.5 eV": 18, "2 eV": 14, "3 eV": 12, "5 eV": 6.6}, "colour_CIELAB": {"L*": 76, "a*": 1, "b*": 1, "C*": 1}, "sunlight_absorbed_by_an_opaque_piece_percent": 43, "daylight_through_a_10_nm_film_percent": 31, "width_of_hyperbolic_range_eV": 0.0, "absorption_of_a_small_sphere_in_water_um2_per_um3": {"400 to 700 nm": 18, "700 to 1350 nm": 7.6}, "mean_interband_ε2_from_800_to_2500_nm": 16}, "ground_state": {"method": "r²SCAN", "program": "dft", "energy_above_hull_meV_per_atom": 69, "magnetic_order": "none"}, "notes_on_the_results": {"notes": ["The free electrons' plasma energy is 5.57 eV (4.8 along a, 5.4 along b and 6.4 along c). The plasmon is given for light polarised along c, where the crystal conducts best. That polarisation's ε₁ first rises through zero at 2.55 eV, but with an ε₂ of 8.0 that is too damped to count as a plasmon. The lowest zero that is sharp, or has little loss, is the plasmon at 14.47 eV.", "Up to 8 eV, the mean ε₂ of the transitions between bands has a local peak of 19 at 1.6 eV. For light polarised along c, the ε₂ of the transitions between bands is already over 1 at 0.3 eV, the lowest energy that is looked at, so no onset is given. A clear window, in which it stays under 1 just above the plasmon, is looked for only where the plasmon lies under 5 eV.", "At 633 nm, by axis, ε is 4.0 + 14i along a, 1.9 + 15i along b and −4.6 + 14i along c. Depending on the polarisation, it reflects 43% along a, 47% along b and 56% along c, a contrast of 12 points by the unrounded values.", "Between 0.5 and 5 eV, a small sphere of it in water absorbs with its most prominent peak at 2.44 eV, where its cross-section for each volume is 21 μm² per μm³ and ε is −2.3 + 8.1i for the polarisation that absorbs most. By 5 eV that cross-section has risen further, to 81. The sphere's plasmon needs ε₁ near −3.5 and a small ε₂.", "From 1.79 eV to 2.55 eV, ε₁ is negative for one polarisation and positive for another, and that is the widest of several such stretches. But to count as hyperbolic it has to be larger in size than ε₂ in both, and no such range is 0.05 eV wide. Within that stretch it comes nearest at 2.08 eV, where ε is 6.0 + 15i along a, 1.0 + 16i along b and −5.1 + 13i along c."]}, "run_times": {"this_property": ["r²SCAN single point with independent-particle optics (5 atoms, 768 k-points, 384-point k-mesh for the optics, 60 bands, k·p interpolation between the k-points): 55 s on 4 vCPUs (AMD EPYC)."]}}